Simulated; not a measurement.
{"formula": "AgS", "space_group": "C2/c", "property": "band gap", "method": {"name": "HSE06, without phonons or spin–orbit coupling", "program": "dft", "known_error": "In our tests HSE06 closed several narrow gaps, of up to 0.3 eV, and an optical one of 0.75 eV. A zero can also be false where the real crystal has a lower symmetry."}, "notes": ["The calculation keeps the crystal's symmetry, so it could miss a gap that needs orbitals or charges to order, or atoms to pair."], "caution": "The crystal's structure or ground state is in some doubt; see the notes after the results.", "structure": {"cell": {"a": 6.087, "b": 4.294, "c": 6.332, "beta": 105.59}, "sites": [["Ag", "4c", 0.25, 0.25, 0], ["S", "4e", 0, 0.1143, 0.25]], "relaxed_in": "r²SCAN", "starting_structure": "a calculated one from the Alexandria database"}, "values": {"band_gap_eV": 0.0}, "ground_state": {"method": "r²SCAN", "program": "dft", "energy_above_hull_meV_per_atom": 60, "band_gap_eV": 0.0, "magnetic_order": "none"}, "notes_on_the_results": {"notes": ["The remaining notes are on the crystal's structure and ground state.", "Another structure of this formula, one built by analogy with a form of CuS, in space group Cmcm, lies 22 meV per atom below the crystal."]}, "run_times": {"this_property": ["HSE06 single point with band energies (4 atoms, 196 k-points, bands at 10 k-points): 14 s on 16 vCPUs (Intel Xeon).", "HSE06 single point (4 atoms, 196 k-points): 26 s on 16 vCPUs (Intel Xeon).", "Together these used 11 vCPU-minutes."]}}